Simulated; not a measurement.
{"formula": "K2PdSe10", "space_group": "Pbam", "property": "a calculation that gave no result", "of": "relaxed structure and ground state", "method": {"name": "r²SCAN", "program": "ABINIT 10.8.3", "in_general": "The crystal is relaxed with density functional theory in ABINIT, a plane-wave PAW code, using r²SCAN, a meta-GGA functional, with spin. DFT starts from a learned potential's guess (PET-MAD or PET-OMat) where that lies near the starting structure, and from the starting structure too where the guess goes far. A few collinear magnetic orders are tried wherever a moment survives, and the relaxation keeps the starting symmetry unless such an order lowers it. All this is at 0 K, for perfectly ordered crystals, without zero-point energy, spin–orbit coupling, a Hubbard U or long-range dispersion forces. ABINIT's PAW files are the JTH set, which was made with PBE."}, "notes": ["Its times may leave out other runs that it had begun."], "structure": {"relaxed_in": null, "starting_structure": "a measured one from the Crystallography Open Database", "before_relaxation": {"space_group": "Pbam", "cell": {"a": 8.293, "b": 16.432, "c": 10.987}, "sites": [["K", "4g", 0.2224, 0.1256, 0], ["K", "4h", 0.2329, 0.3881, 0.5], ["Pd", "4e", 0, 0, 0.2515], ["Se", "4g", 0.1464, 0.4106, 0], ["Se", "4h", 0.1729, 0.1763, 0.5], ["Se", "8i", 0.0353, 0.8535, 0.2322], ["Se", "8i", 0.1555, 0.6524, 0.3329], ["Se", "8i", 0.1992, 0.3249, 0.1666], ["Se", "8i", 0.2083, 0.5175, 0.2692]]}}, "notes_on_the_results": {"notes": ["Our own script stopped ABINIT's run of band energies, because its log had been silent for 30 minutes. But ABINIT logs only the first k-point of such a run, so it was probably still working. That is listed as an error, though the stop was ours."]}, "run_times": {"this_calculation": ["The learned potential PET-MAD, first guess at the structure, which DFT may not use (52 atoms): 24 s on 4 vCPUs (AMD EPYC).", "ABINIT, r²SCAN single point, 3 runs (52 atoms): from 25 min to 41 min (both of those: 4 k-points, spin-polarised, light settings) on 16 vCPUs, summing to 99 min.", "The learned potential PET-OMat, finite-difference Hessian to precondition DFT's relaxation, 2 runs (52 atoms): 16 to 20 s each on 4 vCPUs (AMD EPYC).", "ABINIT, r²SCAN relaxation, 2 runs (52 atoms, 4 k-points, 4 steps): 65 min to 1.9 h each on 16 vCPUs (AMD EPYC).", "ABINIT, r²SCAN single point with band energies, unfinished, 2 runs (52 atoms): 55 min (8 k-points) and 69 min (18 k-points) on 16 vCPUs (Intel Xeon).", "Together these used 107 vCPU-hours."]}}